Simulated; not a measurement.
{"formula": "Co2VGa", "space_group": "Fm-3m", "property": "relaxed structure and ground state", "method": {"name": "OFR2", "program": "VASP 6.6.1", "in_general": "The crystal is relaxed with density functional theory in VASP, a plane-wave PAW code, using OFR2, a meta-GGA functional that takes the density's Laplacian in place of the orbitals' kinetic energy, with spin. DFT starts from a learned potential's guess (PET-MAD or PET-OMat) where that lies near the starting structure, and from the starting structure too where the guess goes far. A few collinear magnetic orders are tried wherever a moment survives, and the relaxation keeps the starting symmetry unless such an order lowers it. All this is at 0 K, for perfectly ordered crystals, without zero-point energy, spin–orbit coupling, a Hubbard U or long-range dispersion forces. VASP gives the energies, forces and stresses, and our own optimiser moves the atoms and the cell, with the stress corrected for the finite cutoff. In our tests 14 of 17 magnets with up to four atoms gave a result, for 4 to 38 core-hours each, and most larger ones hadn't after three hours on 16 CPUs. Its stress missed its energy's slope by enough to move the volumes of elemental H, Mn and Fe by 4 to 5%, and its forces on Zr were noisy by up to 0.08 eV/Å. Two elements that it doesn't take here converged in it to energies that seem too low by over 0.1 eV per atom, and a compound could do the same.", "caveats": ["In our tests this functional took one or more elements, which it isn't run on, to energies that seem too low by over 0.1 eV per atom. A compound could do the same."]}, "structure": {"cell": {"a": 5.691}, "sites": [["Co", "8c", 0.25, 0.25, 0.25], ["V", "4a", 0, 0, 0], ["Ga", "4b", 0.5, 0.5, 0.5]], "relaxed_in": "OFR2", "starting_structure": "a measured one from the Crystallography Open Database", "before_relaxation": {"space_group": "Fm-3m", "cell": {"a": 5.782}, "sites": [["Co", "8c", 0.25, 0.25, 0.25], ["V", "4a", 0, 0, 0], ["Ga", "4b", 0.5, 0.5, 0.5]]}}, "values": {"volume_Å3_per_atom": 11.52, "density_g_per_cm3": 8.59, "formation_energy_eV_per_atom": -0.354, "band_gap_eV": 0.0, "magnetic_order": "ferromagnetic", "net_spin_moment_μB_per_formula_unit": 2.0, "largest_atomic_spin_moment_μB": 0.96}, "measured": ["Measured at an unlisted temperature: a = 5.782 Å (Dopovidi Akademii Nauk Ukrains'koi RSR, page 1329, 1962; COD 1524871). The relaxed volume is 4.7% smaller."], "notes_on_the_results": {"notes": ["Relaxed Co₂VGa: space group Fm-3m, 4 atoms in the primitive cell, 11.52 Å³ per atom, 8.59 g/cm³", "Neighbours: Co has 4 Ga at 2.46 Å, 4 V at 2.46 Å and 6 Co at 2.85 Å. V has 8 Co at 2.46 Å and 6 Ga at 2.85 Å. Ga has 8 Co at 2.46 Å and 6 V at 2.85 Å.", "Formation energy: −0.354 eV per atom, from ferromagnetic hcp Co (space group P6_3/mmc), bcc V (space group Im-3m) and α-Ga (space group Cmce).", "Magnetism: ferromagnetic, with a net moment of 2.00 μB per formula unit (μ₀M = 0.506 T). The moments within atomic spheres, whose radii are about 0.4 of each atom's shortest bond and so grow with it, are Co 0.96, V 0.19 μB.", "This is the lowest state found from eight collinear starts. On the structure relaxed from parallel spins, rougher runs with fewer k-points give the states these energies in meV per Co, by the share of Co–Co pairs that are opposed: parallel, 0; 1/6 at 2.85 Å, +59; half at 2.85 Å, +108; 1/3 at 2.85 Å, +108; all at 2.85 Å (0.3 μB on Co), +199. With each relaxed and with the full k-points, the best other state of short period lies 96 meV per Co higher. An order that turns over less often, as with two layers up and two down, or unevenly, as with one spin in four, lies closer to parallel spins, at +59 meV per Co in the rougher runs, but isn't counted as the best other state. The list leaves out further states, from +111 up.", "Band gap (OFR2): none, so it is a metal. The density of states at the Fermi level, averaged over about 0.1 eV, is 0.32 per eV per atom. Its spin polarisation is 100%, in favour of the majority spin. It is a half-metal: the minority spin has a gap of 0.42 eV, with the Fermi level 0.23 eV above the gap's lower edge."]}, "run_times": {"this_calculation": ["VASP, OFR2 single point, 8 runs (light settings): from 70 s (4 atoms, 8×8×8 k-mesh) to 8.4 min (8 atoms, 256 k-points, spin-polarised) on 4 vCPUs (AMD EPYC), summing to 40 min.", "VASP, OFR2 single point, 2 runs (spin-polarised): 6.1 min (16 atoms, 128 k-points, light settings) and 16 min (8 atoms, 490 k-points) on 16 vCPUs.", "The learned potential PET-OMat, finite-difference Hessian to precondition DFT's relaxation, 4 runs: from 8 s (4 atoms) to 9 s (8 atoms) on 4 vCPUs (AMD EPYC), summing to 34 s.", "VASP, OFR2 relaxation, 4 runs (spin-polarised): from 10 min (4 atoms, 13×13×13 k-mesh, 3 steps) to 39 min (8 atoms, 216 k-points, 7 steps) on 16 vCPUs, summing to 1.7 h.", "VASP, OFR2 single point with band energies (4 atoms, 13×13×13 k-mesh, bands at 107 k-points, spin-polarised): 6.3 min on 16 vCPUs (AMD EPYC).", "Together these used 38 vCPU-hours."]}}